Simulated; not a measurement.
{"film": "amorphous InGaZnO₄ of low density (4.75 g/cm³)", "defect": "an oxygen vacancy", "method": "Plane-wave PAW DFT in VASP 6.6.1, with the potentials In_d, Ga_d_GW, Zn, O and H, at 450 eV, in a periodic amorphous cell of about 72 metal atoms, made self-consistent at the one k-point (¼, ¼, ¼). Each run begins with a rough one in PBEsol, which in a charged cell gives a BRMIX warning, as it starts from neutral atoms. Every run is a single point at a structure that r²SCAN relaxed in our DFT code, in a cell that a learned potential had quenched. A defect's structure is a minimum from a search about one site. It needn't be the lowest there, nor its charge the stable one. The cell has one defect for about 100 O, and a uniform background cancels any charge. Its O are matched to the perfect film's by the least movement, which also names any vacant site, and a distance from the defect is from the nearest of that site and its H. The O K edge is the absorption of X-rays by one O's 1s electron, in the dipole approximation, as the mean of three polarisations. The cell is made self-consistent, without spin, with a whole 1s electron or half of one taken from that O and from the cell, in the meta-GGA r²SCAN or LAK. With that density held, the empty levels are found at four special k-points. A line's energy is its level, plus the cost in total energy of the whole hole in the same functional, plus one constant for each method, which puts crystalline ZnO's highest peak at 537.6 eV, the median of seven published spectra, which span 1.1 eV. Lines are Gaussians, 1 eV wide at half height, and there are no vibrations or excitations of a second electron. Everything is for 528 to 548 eV. The edge is where the cross-section first reaches 0.25 Mb, the mean energy is weighted by it, and a peak is a maximum that stands out by 3% of the highest. An initial-state shift is the depth of r²SCAN's 1s level with no hole, less the mean in the perfect cell. For that, the levels of the half of the atoms that lie furthest from the defect are aligned with the perfect cell's. The O is the hydroxyl's, or at a vacancy the one within 4 Å whose level the vacancy changes most, up or down. It's compared with the O at the same site of the perfect film. A film's spectrum would be the mean over all its O. The initial-state shifts aren't corrected for the charged defect's periodic images or background. In, Ga and Zn count as bonded to O within 2.65, 2.35 and 2.5 Å, and to H within 2.45, 2.2 and 2.25, and H to O within 1.3.", "film's_making": "The film is modelled by 8 cubic, periodic and stoichiometric cells of 168 atoms, with no surface and no hydrogen of their own. A learned potential cooled each from a melt, at 10 K/ps from 1,900 to 700 K, in a swollen box that it then released, which left it less dense, with wider voids. r²SCAN relaxed the cells to zero pressure, though a cube keeps a shear stress of about 1 GPa, and aged them: it put a vacancy (neutral, and +2) or a proton at each O, or a hydride beside each metal atom, relaxed, undid that and relaxed again, and kept any form that was over 0.04 eV lower with no O–O or metal–metal bond. A wider search can still find lower ones. A sputtered or ALD film isn't made so, and its structure may differ.", "known_errors": "At three sites in r²SCAN with a whole hole, a 3×3×3 mesh in place of the four k-points changed the cross-section by 1% on average, and moved the edge and peaks by at most 0.1 eV, though a faint peak can come or go. No larger cell was tried, and no second code has repeated a spectrum.", "lab_check": "Six measured peaks of crystalline β-Ga₂O₃, In₂O₃ and Mg(OH)₂ were compared with our nearest ones. On the scale that we had fixed beforehand, from the highest peaks of ZnO and MgO, r²SCAN's with a whole hole were 1.0 eV off on average, or 30% of the peaks' spacing, which misses our bar of 15%. That matched different peaks of MgO, so after seeing the spectra we set the scale here on ZnO alone. On it the miss is 0.5 eV (15%) with a whole hole in either functional, which is no fresh test. Half a hole does as well on the oxides, but gives no separate first peak in the hydroxide. The heights weren't checked, and we found no measured spectrum of a film like these or of a defect.", "series": "O K edges: oxygen vacancies in amorphous InGaZnO₄ of low density (4.75 g/cm³)", "cell": {"name": "cell 4, site 149", "atoms_with_no_defect": "In24 Ga24 Zn24 O96", "side_Å": 13.71, "film's_density_g/cm³": 4.75}, "charge": "+2", "metals_about_the_vacant_site_in_the_perfect_film": "InGaZn", "atoms_within_4_Å_of_the_defect_or_described_below,_by_their_numbers_in_this_cell,_xyz_in_Å": "the vacant site: 0.00 0.00 0.00; Zn 61: -1.06 1.03 0.76; O 142: -1.04 0.78 -1.12; In 17: 1.69 -0.80 1.33; Ga 35: -0.69 -0.70 -2.08; O 114: 0.28 0.56 2.26; O 152: 0.36 -2.51 1.02; O 111: 1.07 -1.11 -2.26; O 133: -2.33 -0.13 1.88; Ga 41: 2.74 -0.72 -1.64; O 107: -1.90 -2.08 -1.67; O 104: 2.85 -1.88 -0.14; O 143: -1.40 2.53 1.98; Zn 57: -1.03 -3.36 -0.25; Ga 44: -1.19 0.02 3.34; Zn 70: -1.59 2.20 -2.43; O 126: 3.50 0.86 -1.02; O 119: 3.14 0.55 1.98", "about_this_form": ["A wider search in r²SCAN has since found a lower form at this site and charge."], "O": "atom 142", "is": "the most changed O within 4 Å", "neighbours_(and_how_many_O_each_metal_has)": "Ga at 1.80 Å (4 O), Zn at 1.90 Å (4 O), Zn at 2.01 Å (4 O)", "from_the_defect_Å": 1.72, "in_the_perfect_film": "Ga at 1.79 Å (4 O), Zn at 1.90 Å (4 O), Zn at 1.92 Å (4 O)", "moved_from_there_Å": 1.64, "initial-state_shift_in_r²SCAN_eV": 0.66, "of_which_the_change_from_the_perfect_film_eV": 0.92, "absorption_in_the_perfect_film": {"cross-section_in_Mb_at_every_0.5_eV_from_528_eV": {"r²SCAN, whole hole": "0.00 0.00 0.00 0.00 0.00 0.03 0.07 0.14 0.23 0.35 0.45 0.51 0.71 0.90 0.85 0.86 0.94 0.90 0.90 0.88 0.78 0.68 0.62 0.57 0.55 0.60 0.68 0.65 0.58 0.51 0.42 0.36 0.32 0.29 0.29 0.32 0.36 0.37 0.36 0.36 0.36", "r²SCAN, half a hole": "0.00 0.00 0.00 0.00 0.02 0.06 0.11 0.17 0.24 0.30 0.33 0.41 0.60 0.74 0.76 0.85 0.93 0.97 1.04 1.08 0.98 0.88 0.81 0.70 0.65 0.76 0.88 0.88 0.82 0.69 0.56 0.46 0.37 0.34 0.35 0.40 0.44 0.43 0.43 0.42 0.40", "LAK, whole hole": "0.00 0.00 0.00 0.00 0.01 0.04 0.09 0.17 0.28 0.39 0.46 0.53 0.71 0.86 0.85 0.87 0.86 0.86 0.88 0.83 0.73 0.64 0.59 0.54 0.53 0.60 0.66 0.62 0.55 0.49 0.42 0.35 0.31 0.28 0.28 0.32 0.36 0.35 0.34 0.35 0.35"}, "peaks_in_eV_(and_Mb)": {"r²SCAN, whole hole": "534.6 (0.90), 536.0 (0.94), 541.1 (0.69)", "r²SCAN, half a hole": "537.4 (1.08), 541.2 (0.89), 546.1 (0.44)", "LAK, whole hole": "536.9 (0.88), 541.0 (0.66)"}, "edge_eV": {"r²SCAN, whole hole": 532.09, "r²SCAN, half a hole": 532.08, "LAK, whole hole": 531.88}, "mean_energy_eV": {"r²SCAN, whole hole": 538.84, "r²SCAN, half a hole": 539.26, "LAK, whole hole": 538.74}}, "absorption_with_the_defect": {"cross-section_in_Mb_at_every_0.5_eV_from_528_eV": {"r²SCAN, whole hole": "0.00 0.00 0.00 0.00 0.00 0.01 0.05 0.13 0.30 0.48 0.55 0.68 0.92 1.33 1.47 1.11 0.82 0.71 0.64 0.59 0.56 0.54 0.48 0.44 0.43 0.44 0.44 0.40 0.35 0.31 0.32 0.33 0.33 0.36 0.40 0.45 0.46 0.46 0.46 0.45 0.44", "r²SCAN, half a hole": "0.00 0.00 0.00 0.00 0.00 0.03 0.09 0.19 0.30 0.33 0.38 0.45 0.66 1.14 1.50 1.43 1.21 1.02 0.89 0.82 0.77 0.68 0.63 0.60 0.59 0.58 0.56 0.49 0.42 0.39 0.38 0.37 0.39 0.41 0.47 0.50 0.50 0.51 0.51 0.50 0.48", "LAK, whole hole": "0.00 0.00 0.00 0.00 0.00 0.02 0.07 0.17 0.37 0.50 0.58 0.74 1.04 1.38 1.29 0.94 0.76 0.68 0.63 0.58 0.55 0.52 0.46 0.43 0.41 0.42 0.42 0.38 0.32 0.29 0.29 0.30 0.31 0.34 0.39 0.45 0.47 0.46 0.44 0.43 0.42"}, "peaks_in_eV_(and_Mb)": {"r²SCAN, whole hole": "534.8 (1.49)", "r²SCAN, half a hole": "535.1 (1.52)", "LAK, whole hole": "534.6 (1.41), 546.0 (0.47)"}, "edge_eV": {"r²SCAN, whole hole": 531.87, "r²SCAN, half a hole": 531.74, "LAK, whole hole": 531.71}, "mean_energy_eV": {"r²SCAN, whole hole": 538.57, "r²SCAN, half a hole": 538.85, "LAK, whole hole": 538.44}}, "change_from_the_perfect_film_eV": {"edge": {"r²SCAN, whole hole": -0.22, "r²SCAN, half a hole": -0.33, "LAK, whole hole": -0.17}, "mean energy": {"r²SCAN, whole hole": -0.27, "r²SCAN, half a hole": -0.41, "LAK, whole hole": -0.3}}, "run_times": ["r²SCAN ground state, with core levels and field gradients, in VASP, 2 runs (167 to 168 atoms): 566 to 1,034 s each on 16 vCPUs (Intel Xeon).", "r²SCAN single point with a core hole, and its absorption at that density, in VASP, 2 runs (167 to 168 atoms): 3,280 to 3,524 s each on 16 vCPUs (AMD EPYC).", "r²SCAN single point with half a core hole, and its absorption at that density, in VASP, 2 runs (167 to 168 atoms): 1,761 to 2,758 s each on 16 vCPUs (AMD EPYC).", "LAK single point with a core hole, and its absorption at that density, in VASP, 2 runs (167 to 168 atoms): 2,724 to 3,020 s each on 16 vCPUs (AMD EPYC, Intel Xeon).", "LAK ground state, with core levels and field gradients, in VASP, 2 runs (167 to 168 atoms): 1,160 to 1,324 s each on 16 vCPUs (AMD EPYC, Intel Xeon)."]}